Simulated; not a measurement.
{"formula": "HfZrCoIr", "space_group": "F-43m", "property": "orbital make-up of the electronic states", "method": {"name": "r²SCAN, with Löwdin's projections of the states", "program": "our DFT code", "known_error": "In our tests on 61 crystals, our DFT code and VASP agreed within 0.05 eV on a centre and 1 point on a share nine times in ten, but another choice of orbitals often changes a share by 10 to 60% of itself, and typically moves a centre by 0.1 eV, or by 0.3 for an early metal's d and 0.7 for a metal's p."}, "notes": ["Our DFT code projects the states on free atoms' orbitals, made orthogonal by Löwdin's method, and our own script averages over energy, so counts and shares are approximate.", "A shell's centre is the mean energy of the middle 80% of its filled states, over all its element's atoms, and its marks are the means around their 10% and 90% points. Its count includes its share of the bonds, so a formally empty shell has one too.", "Energies are from the Fermi level, and states are counted down to −12 eV, or −17 for Hf 5d and Zr 4d. A shell may have gaps between its marks, so its centre is a mean and needn't be a level. Weight in a distant band can pull a mark far out, and the centre too.", "Densities of states are of both spins, and are converged to about 5%, except beside narrow peaks and in dips. Those at the Fermi level are averaged over about 0.1 eV, so beside a steep edge they take in its tail.", "The rest of the states lies in shells that aren't named, such as most elements' outer s, or in no orbital, as between the atoms. Most metals' empty p shells aren't projected on, so their neighbours' counts and shares take in part of that weight.", "These states are calculated without spin–orbit coupling, which would split Hf 5d and Ir 5d.", "The remaining notes are on the crystal's structure and ground state.", "r²SCAN puts the magnetic metals Cr, Fe and Co too low in energy beside many of their compounds, so one that has been made can seem unstable, most of all where that element is among its competing phases.", "r²SCAN can give a metal moments that are too large, or that the real one lacks, and can choose the wrong order."], "caution": "The crystal's structure or ground state is in some doubt; see the notes after the results.", "values": {"filled_shells": {"Hf 5d": {"electrons_per_atom": 3.0, "centre_eV": -3.09, "lower_mark_eV": -5.2, "upper_mark_eV": -0.7}, "Zr 4d": {"electrons_per_atom": 3.1, "centre_eV": -3.04, "lower_mark_eV": -5.2, "upper_mark_eV": -0.6}, "Co 3d": {"electrons_per_atom": 7.7, "centre_eV": -2.68, "lower_mark_eV": -4.3, "upper_mark_eV": -1.6}, "Ir 5d": {"electrons_per_atom": 7.9, "centre_eV": -3.84, "lower_mark_eV": -5.0, "upper_mark_eV": -2.3}}, "states_at_the_fermi_level_per_eV_per_atom": 0.47, "mean_states_per_eV_per_atom_in_ranges_from_the_fermi_level": {"−1.5 to 0 eV": 0.45, "−0.3 to 0 eV": 0.45, "0 to 0.3 eV": 0.5, "0 to 1.5 eV": 1.11}, "shares_at_the_fermi_level_percent": {"Zr 4d": 33, "Hf 5d": 28, "Ir 5d": 12, "Co 3d": 8, "the rest": 18}, "states_at_the_fermi_level_per_eV_per_atom_of_its_element": {"Hf 5d": 0.53, "Zr 4d": 0.63, "Co 3d": 0.16, "Ir 5d": 0.23}}, "structure": {"cell": {"a": 6.49}, "sites": [["Hf", "4a", 0, 0, 0], ["Zr", "4b", 0.5, 0.5, 0.5], ["Co", "4c", 0.25, 0.25, 0.25], ["Ir", "4d", 0.75, 0.75, 0.75]], "relaxed_in": "r²SCAN", "starting_structure": "a calculated one from the Alexandria database"}, "ground_state": {"method": "r²SCAN", "program": "our DFT code", "energy_above_hull_meV_per_atom": 7, "magnetic_order": "ferromagnetic", "kind_of_order_is_decided_in_this_method": false}, "notes_on_the_results": {"notes": ["Within 1.5 eV of the Fermi level the density of states, per eV and atom and averaged over about 0.1 eV, is highest (1.69) at +1.30 eV. Within 1.5 eV of the Fermi level it is lowest (0.36) at −0.55 eV.", "The remaining notes are on the crystal's structure and ground state.", "The magnetic order is undecided, since the lowest states are too close to rank with confidence."]}, "run_times": {"this_property": ["Our DFT code, r²SCAN single point with density of states (4 atoms, 10×10×10 k-mesh, 18×18×18 k-mesh for the density of states, spin-polarised): 64 s on 4 vCPUs (AMD EPYC)."]}}